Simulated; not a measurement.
{"formula": "Tl2NdSmSe4", "space_group": "P2/m", "property": "orbital make-up of the electronic states", "method": {"name": "r²SCAN+rVV10, with Löwdin's projections of the states", "program": "our DFT code", "known_error": "In our tests on 61 crystals, our DFT code and VASP agreed within 0.05 eV on a centre and 1 point on a share nine times in ten, but another choice of orbitals often changes a share by 10 to 60% of itself, and typically moves a centre by 0.1 eV, or by 0.3 for an early metal's d and 0.7 for a metal's p."}, "notes": ["Our DFT code projects the states on free atoms' orbitals, made orthogonal by Löwdin's method, and our own script averages over energy, so counts and shares are approximate.", "A shell's centre is the mean energy of the middle 80% of its filled states, over all its element's atoms, and its marks are the means around their 10% and 90% points. Its count includes its share of the bonds, so a formally empty shell has one too.", "Energies are from the valence-band top, and states are counted down to −17 eV. A shell may have gaps between its marks, so its centre is a mean and needn't be a level. Weight in a distant band can pull a mark far out, and the centre too.", "The shares of the highest filled and the lowest empty state are means over any states that are degenerate with them. Those within 0.3 eV can differ, since a flatter band nearby can outweigh that state.", "The rest of the states lies in shells that aren't named, such as most elements' outer s, or in no orbital, as between the atoms. Most metals' empty p shells aren't projected on, so their neighbours' counts and shares take in part of that weight.", "The d shells of Nd and Sm are wide enough to take in part of the neighbours' states, so their weight in the filled states can be too high.", "These states are calculated without spin–orbit coupling, which would split Se 4p and Tl 6p.", "The remaining notes are on the crystal's structure and ground state.", "Nd and Sm are calculated as trivalent, with their 4f electrons held in the core, so those moments and levels are left out. Their PAW files are pslibrary's, regenerated with an added f projector that was set by agreement with VASP.", "Sm's empty 4f level may really lie below the conduction band, and narrow the gap.", "The gap in r²SCAN+rVV10 is typically 20 to 30% too narrow, by our tests.", "The ground state's values with spin–orbit coupling are our DFT code's without it, plus the changes that VASP finds in r²SCAN, since our DFT code can't add it with our PAW files that hold 4f electrons in the core."], "values": {"filled_shells": {"Tl 6s": {"electrons_per_atom": 1.9, "centre_eV": -4.86, "lower_mark_eV": -6.2, "upper_mark_eV": -1.4}, "Tl 6p": {"electrons_per_atom": 0.9, "centre_eV": null, "lower_mark_eV": null, "upper_mark_eV": -2.1}, "Nd 5d": {"electrons_per_atom": 1.8, "centre_eV": null, "lower_mark_eV": null, "upper_mark_eV": -1.7}, "Sm 5d": {"electrons_per_atom": 1.8, "centre_eV": null, "lower_mark_eV": null, "upper_mark_eV": -1.7}, "Se 4p": {"electrons_per_atom": 4.6, "centre_eV": -2.54, "lower_mark_eV": -4.1, "upper_mark_eV": -1.4}}, "shares_within_0.3_eV_of_the_valence_band_top_percent": {"Se 4p": 74, "Tl 6s": 21, "Tl 6p": 1, "Nd 5d": 1, "Sm 5d": 1, "the rest": 2}, "shares_within_0.3_eV_of_the_conduction_band_bottom_percent": {"Nd 5d": 42, "Sm 5d": 37, "Se 4p": 12, "Tl 6p": 1, "the rest": 8}, "shares_of_the_highest_filled_state_percent": {"Se 4p": 76, "Tl 6s": 22, "the rest": 2}, "shares_of_the_lowest_empty_state_percent": {"Sm 5d": 44, "Nd 5d": 36, "Se 4p": 11, "the rest": 9}}, "structure": {"cell": {"a": 7.357, "b": 4.247, "c": 8.054, "beta": 107.72}, "sites": [["Tl", "1a", 0, 0, 0], ["Tl", "1e", 0.5, 0.5, 0], ["Nd", "1f", 0, 0.5, 0.5], ["Sm", "1g", 0.5, 0, 0.5], ["Se", "2m", 0.2407, 0, 0.7129], ["Se", "2n", 0.2659, 0.5, 0.2886]], "relaxed_in": "r²SCAN+rVV10", "starting_structure": "a calculated one from the Alexandria database"}, "ground_state": {"method": "r²SCAN+rVV10", "program": "our DFT code", "energy_above_hull_meV_per_atom": 1, "magnetic_order_without_4f_moments": "none"}, "notes_on_the_results": {"notes": ["Part of Tl 6p lies far down, among the s bands, which pull its lower mark down to −12.7 eV, and can pull its centre too, which comes out at −4.67 eV, so neither is given as a value.", "Part of Nd 5d lies far down, among the s bands, which pull its lower mark down to −10.9 eV, and can pull its centre too, which comes out at −3.39 eV, so neither is given as a value.", "Part of Sm 5d lies far down, among the s bands, which pull its lower mark down to −11.0 eV, and can pull its centre too, which comes out at −3.41 eV, so neither is given as a value."]}, "run_times": {"this_property": ["Our DFT code, r²SCAN+rVV10 single point with density of states (8 atoms, 96 k-points, 832-point k-mesh for the density of states): 40 s on 16 vCPUs (Intel Xeon)."]}}